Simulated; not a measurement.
{"formula": "NaTl2NpBr8", "space_group": "P2/m", "property": "magnetic ground state among collinear orders", "method": {"name": "r²SCAN+rVV10", "program": "dft", "known_error": "On compounds of Ce, Yb and the actinides in our tests, it told rightly whether a magnet has a net moment or is an antiferromagnet in 29 of 41, and gave moments to 30 of 43 that have no magnetic order."}, "notes": ["The moments are spins alone, and a site's is that within a sphere whose radius is about 0.4 of its atom's shortest bond.", "A label such as Br2 counts that element's sites, in the structure's order.", "The values with spin–orbit coupling rest on a further run, with no atom moved and the spins started along c. All the others leave it out. A small change in an actinide's spin doesn't show that the coupling matters little.", "A partly filled 5f shell has several states in r²SCAN, and a calculation can end in one that is up to 0.1 eV per atom above the lowest, with another gap and another ranking of the magnetic orders.", "The moments on neptunium are the spins alone, without the orbital moment, which opposes the spin and is usually as large or larger. The real moments on neptunium, and their order, may be quite different, or they may vanish.", "r²SCAN+rVV10 can give a metal moments that are too large, or that the real one lacks, and can choose the wrong order."], "caution": "Some of these results are doubtful; see the notes after them.", "values": {"magnetic_order": "antiferromagnetic", "kind_of_order_is_decided_in_this_method": false, "net_moment_μB_per_formula_unit": 0.0, "site_moments_μB": {"Np": [2.97, -2.97], "Br2": [0.04, -0.04], "Br3": [0.04, -0.04]}, "with_spin_orbit": {"sizes_of_spin_moments_μB": {"Np": 2.76}}, "without_it_on_the_same_k_points": {"sizes_of_spin_moments_μB": {"Np": 2.97}}, "list_of_orders": [{"order": "parallel spins", "energy_meV_per_magnetic_atom": 0}, {"order": "the ground state's order (spins opposed in none of the Np–Np pairs at 6.68 Å, none at 7.11 Å and all at 8.86 Å)", "energy_meV_per_magnetic_atom": 3.7}, {"order": "spins opposed in none of the Np–Np pairs at 6.68 Å, all at 7.11 Å and all at 8.86 Å", "energy_meV_per_magnetic_atom": 3.9}, {"order": "spins opposed in all of the Np–Np pairs at 6.68 Å, all at 7.11 Å and all at 8.86 Å", "energy_meV_per_magnetic_atom": 4.7}]}, "structure": {"cell": {"a": 6.683, "b": 8.856, "c": 7.11, "beta": 90.75}, "sites": [["Na", "1a", 0, 0, 0], ["Tl", "2l", 0.5, 0.2434, 0.5], ["Np", "1b", 0, 0.5, 0], ["Br", "2m", 0.2593, 0, 0.3292], ["Br", "2n", 0.2139, 0.5, 0.3327], ["Br", "4o", 0.2442, 0.2704, 0.8699]], "relaxed_in": "r²SCAN+rVV10", "starting_structure": "a calculated one from the Alexandria database"}, "ground_state": {"method": "r²SCAN+rVV10", "program": "dft", "energy_above_hull_meV_per_atom": 101}, "notes_on_the_results": {"notes": ["By their coarse meshes of k-points, the list's energies can be several meV off.", "The crystal's strongest bonds, judged by their lengths, formed layers before its relaxation, and now form a three-dimensional network.", "The magnetic order is undecided, since the orders that were compared may have ended in different structures or states. The values are for the one that ends lowest. Spins are parallel out to 7.11 Å, and opposed in all of the Np–Np pairs at 8.86 Å and in none at 9.69 Å. The spins form alternating (010) layers, 8.9 Å apart. With its spins parallel, the net moment is 2.10 μB per formula unit, which counts the spin outside the spheres too.", "This is the lowest state found from 19 collinear starts. The list's distances and energies, per Np, are from rougher runs with fewer k-points, on one structure close to the final one. With the two compared states relaxed and with the full k-points, this state lies 285 meV per Np below parallel spins. The list leaves out further states, from +8.7 up.", "Parallel spins lie far closer to this order in the list, so they have a lower state than the one that was relaxed. The final difference is then too large for a coupling of the spins.", "The ground state's Fermi level lies about 0.3 eV below a gap of about 0.8 eV, with 2 holes between them for every 24 atoms. r²SCAN puts the filled 5f levels of neptunium too high and the empty ones too low, which can close a gap. Such salts are usually insulators, so the real crystal may well have a gap."]}}